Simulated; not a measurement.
{"formula": "Sr2MgBiSb", "space_group": "Cmc2_1", "property": "point defect", "of": {"defect": "Sb on Bi's site"}, "method": {"name": "r²SCAN+rVV10 supercell at one k-point, searched from several starting structures in PBEsol, corrected for its size, and set against HSE06's band edges", "program": "VASP 6.6.1, with our DFT code for the band edges and the permittivity, and pydefect 0.10.1 for the correction"}, "notes": ["Charges from +2 to −2 were calculated, in a supercell of 50 atoms whose images lie 12.2 Å apart. There, at one mean-value k-point, away from Γ, VASP relaxed 15 defect structures with PBEsol, and then, with r²SCAN+rVV10, the best at each charge that the defect held. A relaxation stops, often at its first step in the second functional, once it is predicted to gain under 4 meV more in the first or 8 meV in the second, and that gain is counted. One that runs out of steps may have up to 50 meV left. The size correction (after Kumagai and Oba) uses a static permittivity of 14.9 to 15.8 by axis.", "An electron that might trap itself beside it wasn't sought. Only the nearest neighbours are listed, so longer bonds may be left out.", "The remaining notes are on the crystal's structure and ground state.", "Without spin–orbit coupling, the gap in r²SCAN+rVV10 of a compound of Pb, Bi or Po can be far wider than the real one, as it is in PbTe and Bi₂Te₃.", "With spin–orbit coupling a gap in r²SCAN+rVV10 is usually too narrow, so it needn't be nearer the real one than the gap without."], "values": {"host_band_gap_eV": 1.18, "stable_charges": [0], "transition_levels": [], "formation_energy_with_fermi_level_at_valence_band_top_eV": {"0": -0.07}, "formation_energy_with_fermi_level_in_mid_gap_eV": -0.07, "growth_for_these_energies": {"favours_the_defect": "most", "chemical_potentials_from_elements_at_0_K_eV": {"Sb": -0.71, "Bi": -0.32}, "in_equilibrium_with": ["solid Sr₂MgSb₂ from OQMD"]}}, "structure": {"cell": {"a": 4.822, "b": 18.128, "c": 7.845}, "sites": [["Sr", "4a", 0, 0.0262, 0], ["Sr", "4a", 0, 0.1993, 0.3149], ["Mg", "4a", 0, 0.4051, 0.1557], ["Bi", "4a", 0, 0.173, 0.7501], ["Sb", "4a", 0, 0.4371, 0.7875]], "relaxed_in": "r²SCAN+rVV10", "starting_structure": "a calculated one from the Open Quantum Materials Database"}, "ground_state": {"method": "r²SCAN+rVV10", "program": "our DFT code", "energy_above_hull_meV_per_atom": 0, "magnetic_order": "none"}, "notes_on_the_results": {"notes": ["Aligned by the mean electrostatic potential, HSE06's valence-band top lies 0.15 eV below r²SCAN+rVV10's, and its conduction-band bottom 0.04 eV above r²SCAN+rVV10's, whose gap is 0.98 eV with the supercell's settings. These values leave out spin–orbit coupling, which narrows the ground state's gap by 0.34 eV. Unless it is said below, a deep level stays put while those edges move, so its depth changes by that edge's shift.", "The defect is neutral at every Fermi level, with no level in the gap.", "At a charge of 0, it has 2 Mg at 2.84 Å and 4 Sr at 3.27 to 3.38 Å, where Bi had 2 Mg at 2.89 Å and 4 Sr at 3.31 to 3.45 Å.", "When neutral it costs about nothing, so it mixes freely with the host."], "on_the_method": {"known_error": "This sort of defect wasn't checked systematically, but donors' levels deeper than 0.1 eV were 0.4 eV from measured ones on average, and anion vacancies' 0.6 eV; formation energies were 0.5 eV off for Schottky and Frenkel pairs, nearly all in halides, and a like calculation of neutral oxygen vacancies was 0.8 eV off."}}, "run_times": {"this_property": ["Our DFT code, r²SCAN single point, 2 runs (10 atoms): 14 s (36 k-points) and 28 s (144 k-points) on 4 vCPUs (AMD EPYC).", "Our DFT code, r²SCAN single point with band energies, 2 runs (10 atoms, 36 k-points): 17 s (bands at 17 k-points) and 34 s (bands at 62 k-points) on 4 vCPUs (AMD EPYC).", "Our DFT code, HSE06 single point with band energies (10 atoms, 48 k-points, bands at 1 k-point): 2.0 min on 16 vCPUs (AMD EPYC).", "Our DFT code, r²SCAN single point with band energies (10 atoms, 48 k-points, bands at 4 k-points): 8 s on 4 vCPUs (AMD EPYC).", "Our DFT code, r²SCAN DFPT Γ-point phonons, permittivity and Born charges with their ground state (10 atoms, 80 k-points, 270-point k-mesh for the density and further k-points of its own for the field's response): 1.7 min on 16 vCPUs (AMD EPYC).", "pydefect, finite-size charge corrections, 12 runs: 2 to 3 s each on 4 vCPUs, summing to 25 s.", "Its runs, timed or not, include those on the perfect crystal, and any on an element, but not those behind its hull of competing phases."]}}